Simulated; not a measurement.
{"formula": "K2B2Se7", "space_group": "C2/c", "property": "phonon spectrum", "method": {"name": "harmonic phonons by finite displacements in r²SCAN+rVV10", "program": "The DFT code for the forces and phonopy 4.13 for the interpolation, with our own scripts for the force constants and sums", "known_error": "In our tests of r²SCAN on insulators without moments, the highest optical frequency at Γ, without any longitudinal shift, was typically 1.3% from the measured one (91 crystals) and the entropy at 298 K 1.2% (62), with nine in ten within about 6 and 4%, but one soft polar mode was 30% too low."}, "notes": ["The force constants are from frozen waves at 6 distinct wavevectors, on a superlattice that is at least 14 Å across.", "The LO–TO splitting is from Born charges and ε∞ found by perturbation theory with r²SCAN.", "The sums over the modes are given whether or not the crystal survives to each temperature, and leave out anharmonicity and thermal expansion.", "An instability between the calculated wavevectors could be missed, as could a weak one to a uniform strain.", "The Debye temperature is that of a Debye spectrum with the same mean frequency, and can lie far from the usual one, which rests on the sound waves.", "The dispersion's lines are in the reciprocal axes of the conventional cell, and run from Γ up to the wave that doubles the primitive cell. A point with * is interpolated, which is least sure for the lowest branches, and can make a real mode imaginary. At ζ = 0 the longitudinal modes have their shift for that direction.", "Wavevectors q are in the reciprocal axes of the conventional cell.", "The remaining notes are on the crystal's structure and ground state.", "The gap in r²SCAN+rVV10 is typically 20 to 30% too narrow, by our tests."], "structure": {"cell": {"a": 15.481, "b": 7.004, "c": 12.122, "beta": 120.4}, "sites": [["K", "8f", 0.1026, 0.2237, 0.0215], ["B", "8f", 0.1167, 0.2743, 0.348], ["Se", "4e", 0, 0.4643, 0.25], ["Se", "8f", 0.0828, 0.0069, 0.2677], ["Se", "8f", 0.1288, 0.3, 0.5231], ["Se", "8f", 0.2303, 0.3874, 0.3302]], "relaxed_in": "r²SCAN+rVV10", "starting_structure": "a measured one from the Crystallography Open Database"}, "values": {"has_imaginary_modes": false, "highest_frequency_cm-1": 669, "optical_frequencies_at_gamma_cm-1": [32, 44, 52, 56, 60, 63, 66, 66, 74, 78, 81, 81, 91, 92, 93, 99, 101, 101, 106, 110, 110, 115, 118, 119, 123, 126, 129, 131, 139, 143, 144, 144, 149, 156, 160, 166, 172, 178, 190, 200, 209, 221, 223, 229, 234, 254, 257, 262, 266, 269, 270, 548, 549, 576, 582, 589, 592, 628, 634, 636, 640, 648, 669], "frequencies_at_zone_boundary_cm-1": {"q = (1/2, 1/2, 1/2)": [23, 30, 35, 41, 44, 52, 53, 56, 56, 59, 67, 73, 76, 78, 85, 88, 94, 94, 99, 102, 106, 107, 114, 118, 119, 121, 122, 124, 127, 128, 132, 134, 137, 144, 147, 150, 157, 162, 163, 174, 179, 188, 199, 209, 222, 223, 229, 234, 254, 257, 262, 266, 270, 270, 550, 552, 573, 575, 592, 593, 629, 636, 638, 641, 652, 662], "q = (1, 0, 1/2)": [24, 24, 35, 35, 49, 49, 54, 54, 65, 65, 74, 74, 75, 75, 86, 86, 89, 89, 97, 97, 111, 111, 115, 115, 119, 119, 122, 122, 126, 126, 137, 137, 138, 138, 142, 142, 161, 161, 170, 170, 185, 185, 203, 203, 222, 222, 233, 233, 256, 256, 264, 264, 270, 270, 549, 549, 580, 580, 590, 590, 631, 631, 644, 644, 656, 656], "q = (0, 0, 1/2)": [26, 26, 31, 31, 48, 48, 54, 54, 64, 64, 73, 73, 77, 77, 82, 82, 96, 96, 97, 97, 103, 103, 114, 114, 115, 115, 119, 119, 125, 125, 138, 138, 144, 144, 152, 152, 159, 159, 169, 169, 185, 185, 203, 203, 222, 222, 232, 232, 256, 256, 264, 264, 270, 270, 552, 552, 580, 580, 591, 591, 632, 632, 638, 638, 658, 658], "q = (1/2, 1/2, 0)": [28, 35, 42, 42, 46, 49, 50, 51, 58, 61, 71, 73, 76, 80, 81, 86, 94, 95, 97, 98, 102, 108, 112, 113, 118, 121, 122, 125, 129, 130, 134, 136, 137, 140, 147, 150, 158, 159, 170, 172, 184, 185, 202, 203, 222, 223, 232, 232, 256, 256, 264, 264, 270, 270, 551, 552, 572, 576, 591, 594, 630, 632, 640, 640, 655, 658], "q = (1, 0, 0)": [29, 30, 37, 39, 42, 48, 51, 51, 55, 63, 67, 70, 77, 82, 83, 86, 92, 102, 102, 107, 109, 112, 113, 117, 118, 118, 121, 122, 124, 125, 131, 134, 136, 143, 143, 147, 161, 162, 163, 171, 177, 190, 201, 208, 222, 222, 229, 235, 255, 257, 262, 266, 270, 270, 548, 553, 580, 580, 589, 591, 631, 638, 642, 642, 649, 658]}, "dispersion_cm-1": {"(ζ, 0, 0)": {"ζ = 0": [0, 0, 0, 32, 44, 52, 56, 60, 63, 65, 67, 74, 78, 81, 86, 91, 92, 93, 99, 101, 101, 106, 110, 110, 115, 118, 119, 123, 126, 129, 131, 139, 144, 144, 149, 149, 156, 160, 166, 172, 178, 190, 200, 209, 221, 223, 230, 234, 254, 258, 262, 266, 269, 270, 548, 556, 576, 582, 591, 592, 628, 634, 636, 640, 648, 669], "ζ = 1/2*": [20, 21, 39, 39, 47, 49, 51, 58, 60, 66, 71, 74, 76, 76, 81, 85, 89, 93, 99, 102, 108, 110, 112, 115, 117, 117, 118, 121, 125, 126, 136, 137, 140, 143, 146, 147, 159, 160, 169, 171, 185, 185, 202, 204, 221, 223, 232, 233, 256, 256, 264, 264, 270, 270, 548, 554, 578, 581, 590, 592, 630, 632, 640, 642, 653, 660], "ζ = 1": [29, 30, 37, 39, 42, 48, 51, 51, 55, 63, 67, 70, 77, 82, 83, 86, 92, 102, 102, 107, 109, 112, 113, 117, 118, 118, 121, 122, 124, 125, 131, 134, 136, 143, 143, 147, 161, 162, 163, 171, 177, 190, 201, 208, 222, 222, 229, 235, 255, 257, 262, 266, 270, 270, 548, 553, 580, 580, 589, 591, 631, 638, 642, 642, 649, 658]}, "(0, ζ, 0)": {"ζ = 0": [0, 0, 0, 32, 44, 52, 56, 61, 63, 65, 66, 74, 80, 81, 81, 91, 92, 93, 99, 101, 104, 106, 110, 115, 115, 118, 119, 123, 126, 129, 131, 139, 143, 144, 149, 151, 156, 161, 166, 172, 178, 190, 200, 209, 221, 223, 229, 234, 254, 257, 262, 266, 269, 270, 548, 549, 576, 582, 589, 592, 628, 634, 636, 644, 648, 669], "ζ = 1/2*": [23, 30, 34, 41, 47, 50, 51, 56, 58, 60, 61, 69, 78, 81, 87, 90, 94, 94, 99, 102, 103, 106, 114, 116, 121, 121, 122, 123, 125, 128, 131, 135, 138, 144, 149, 149, 157, 162, 163, 174, 179, 188, 199, 209, 222, 223, 229, 234, 254, 257, 262, 265, 270, 270, 550, 552, 572, 576, 591, 593, 630, 635, 638, 640, 651, 662], "ζ = 1": [29, 30, 37, 39, 42, 48, 51, 51, 55, 63, 67, 70, 77, 82, 83, 86, 92, 102, 102, 107, 109, 112, 113, 117, 118, 118, 121, 122, 124, 125, 131, 134, 136, 143, 143, 147, 161, 162, 163, 171, 177, 190, 201, 208, 222, 222, 229, 235, 255, 257, 262, 266, 270, 270, 548, 553, 580, 580, 589, 591, 631, 638, 642, 642, 649, 658]}, "(0, 0, ζ)": {"ζ = 0": [0, 0, 0, 32, 44, 52, 56, 60, 63, 65, 67, 74, 78, 81, 83, 91, 92, 94, 99, 101, 101, 106, 110, 110, 115, 119, 119, 123, 126, 129, 131, 140, 144, 144, 149, 152, 156, 160, 166, 172, 178, 190, 200, 210, 221, 223, 230, 234, 254, 258, 262, 266, 269, 270, 548, 557, 576, 582, 590, 592, 628, 634, 638, 640, 648, 669], "ζ = 1/4*": [14, 16, 27, 34, 40, 51, 56, 60, 63, 64, 68, 75, 75, 81, 82, 89, 94, 94, 98, 100, 101, 107, 111, 111, 115, 115, 119, 120, 126, 127, 135, 139, 143, 144, 150, 152, 157, 159, 167, 171, 180, 189, 200, 207, 221, 223, 230, 233, 255, 258, 263, 266, 269, 270, 549, 555, 577, 581, 591, 592, 629, 634, 637, 639, 651, 665], "ζ = 1/2": [26, 26, 31, 31, 48, 48, 54, 54, 64, 64, 73, 73, 77, 77, 82, 82, 96, 96, 97, 97, 103, 103, 114, 114, 115, 115, 119, 119, 125, 125, 138, 138, 144, 144, 152, 152, 159, 159, 169, 169, 185, 185, 203, 203, 222, 222, 232, 232, 256, 256, 264, 264, 270, 270, 552, 552, 580, 580, 591, 591, 632, 632, 638, 638, 658, 658]}}, "density_of_states": {"bin_width_cm-1": 40, "percent_of_modes": [5, 15, 19, 17, 8, 8, 9, 0, 0, 0, 0, 0, 0, 3, 6, 4, 5]}, "mean_frequency_cm-1": 220, "mean_frequency_by_element_cm-1": {"K": 104, "B": 579, "Se": 151}, "debye_temperature_of_the_mean_frequency_K": 423, "widest_gap_cm-1": 278, "branch_groups": [{"branches": 42, "range_cm-1": [0, 190], "kinetic_energy_percent": {"Se": 70, "K": 28}}, {"branches": 2, "range_cm-1": [199, 210], "kinetic_energy_percent": {"Se": 98}}, {"branches": 4, "range_cm-1": [221, 235], "kinetic_energy_percent": {"Se": 99}}, {"branches": 6, "range_cm-1": [254, 270], "kinetic_energy_percent": {"Se": 100}}, {"branches": 2, "range_cm-1": [548, 558], "kinetic_energy_percent": {"B": 93}}, {"branches": 2, "range_cm-1": [572, 582], "kinetic_energy_percent": {"B": 96}}, {"branches": 2, "range_cm-1": [589, 594], "kinetic_energy_percent": {"B": 94}}, {"branches": 6, "range_cm-1": [628, 669], "kinetic_energy_percent": {"B": 94}}], "zero_point_energy_meV_per_atom": 41.0, "vibrational_free_energy_meV_per_atom": {"50 K": 40, "100 K": 35, "200 K": 14, "298 K": -16, "600 K": -151, "1000 K": -387}, "vibrational_entropy_J_per_K_mol_atoms": {"50 K": 5.5, "100 K": 13.6, "200 K": 25.7, "298 K": 34.0, "600 K": 50.2, "1000 K": 62.6}, "isochoric_heat_capacity_J_per_K_mol_atoms": {"50 K": 8.5, "100 K": 14.9, "200 K": 19.7, "298 K": 21.9, "600 K": 24.0, "1000 K": 24.6}, "isochoric_specific_heat_at_298_K_J_per_g_K": 0.369, "mean_on_site_force_constant_N_per_m": {"K": 27, "B": 223, "Se": 148}, "rms_displacement_along_one_axis_at_298_K_Å": {"K": 0.17, "B": 0.127, "Se": 0.137}, "rms_displacement_along_one_axis_at_0_K_Å": {"K": 0.069, "B": 0.061, "Se": 0.048}, "rms_displacement_by_axis_at_298_K_Å": {"K": {"a": 0.184, "b": 0.166, "c": 0.165}, "B": {"a": 0.131, "b": 0.133, "c": 0.136}, "Se": {"a": 0.14, "b": 0.143, "c": 0.143}}}, "ground_state": {"method": "r²SCAN+rVV10", "program": "dft", "energy_above_hull_meV_per_atom": 0, "magnetic_order": "none"}, "notes_on_the_results": {"notes": ["The optical frequencies at Γ are without the shift of the longitudinal modes, which takes none above the highest.", "The zone's boundary is listed only where a wave doubles the cell. The softest mode there has 89% of its kinetic energy on Se, and moves the atoms mostly along a."]}, "run_times": {"this_property": ["r²SCAN+rVV10 single point, 152 runs: from 14 s (22 atoms, 64 k-points) to 2.1 min (44 atoms, 32 k-points) on 16 vCPUs, summing to 1.8 h.", "r²SCAN DFPT permittivity and Born charges with their ground state (22 atoms, 30 k-points, further k-points of its own for the field's response): 91 s on 16 vCPUs (AMD EPYC).", "phonopy, phonon spectrum and thermal properties from given force constants (22 atoms): 7 s on 4 vCPUs (AMD EPYC).", "phonopy, phonon density of states from given force constants (22 atoms): 4 s on 4 vCPUs (AMD EPYC).", "phonopy, phonon dispersion from given force constants (22 atoms): 2 s on 4 vCPUs (AMD EPYC).", "Together these used 29 vCPU-hours."]}}